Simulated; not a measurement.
{"formula": "Mn2FeGeN", "space_group": "P4/mmm", "property": "plasma frequency and Fermi velocity", "method": {"name": "r²SCAN", "program": "The DFT code and BoltzTraP2 26.3.1", "known_error": "In our tests on 28 metals, its plasma frequencies missed the measured ones by 13% in the median and were mostly too high, most of all in the magnets Fe and FeSn, at 1.7 and 2.6 times the measured."}, "notes": ["BoltzTraP2 interpolated the bands from 539 irreducible k-points. The sums over the Fermi surface are at 300 K, without spin–orbit coupling, averaged over magnetic domains. The plasma frequency is Drude's, unscreened. All electrons are taken to have one mean free path λ, which isn't calculated. Correlations that make electrons heavier are left out.", "These are the figures of the magnetic order that is given, and can change much with that order.", "The remaining notes are on the crystal's structure and ground state.", "r²SCAN can give a metal moments that are too large, or that the real one lacks, and can choose the wrong order.", "r²SCAN's large moments on Mn made several metals' volumes over 5% too large in our tests."], "caution": "The crystal's structure or ground state is in some doubt; see the notes after the results.", "values": {"plasma_frequency_eV": 3.76, "rms_fermi_velocity_1e5_m_per_s": 4.46, "resistivity_times_mean_free_path_1e-16_ohm_m2": 16.7, "lowest_plasma_frequency_eV": 3.72, "highest_plasma_frequency_eV": 3.78, "resistivity_times_mean_free_path_along_best_axis_1e-16_ohm_m2": 16.5, "resistivity_times_mean_free_path_along_worst_axis_1e-16_ohm_m2": 16.7, "spin_polarisation_of_current_percent": 28}, "structure": {"cell": {"a": 4.014, "c": 3.787}, "sites": [["Mn", "2e", 0, 0.5, 0.5], ["Fe", "1a", 0, 0, 0], ["Ge", "1c", 0.5, 0.5, 0], ["N", "1b", 0, 0, 0.5]], "relaxed_in": "r²SCAN", "starting_structure": "a calculated one from the Alexandria database"}, "ground_state": {"method": "r²SCAN", "program": "dft", "energy_above_hull_meV_per_atom": 90, "magnetic_order": "ferrimagnetic", "kind_of_order_is_decided_in_this_method": false}, "notes_on_the_results": {"notes": ["The plasma frequency is 3.78 eV in the ab plane and 3.72 along c, with a root mean square of 3.76.", "The resistivity times λ is 16.7 × 10⁻¹⁶ Ω m² in the ab plane and 16.5 along c, with a harmonic mean of 16.7.", "The mean plasma frequency is 3.01 eV for the majority spin and 2.25 eV for the minority spin, which add in squares. In these sums the two spins have 0.16 and 0.17 states per eV and atom, with root-mean-square velocities of 5.20 and 3.68 × 10⁵ m/s. With one relaxation time, the current's spin polarisation is 28%, in favour of the majority spin.", "The remaining notes are on the crystal's structure and ground state.", "The magnetic order is undecided, since most of the net moment is that of Fe spins, alone or in chains or layers, on which the other spins' couplings largely cancel, and no order was obtained that differs only in that these alternate.", "In its magnetic order, a distortion strains the crystal by up to 0.5%, which is averaged out in the structure that is given."]}, "run_times": {"this_property": ["r²SCAN single point with band energies, 3 runs (5 atoms, 1,440 k-points, spin-polarised): from 17 s (bands at 320 k-points) to 19 s (bands at 539 k-points) on 16 vCPUs (Intel Xeon), summing to 54 s.", "BoltzTraP2, band interpolation and Boltzmann transport, 2 runs (5 atoms): 9 s (10 bands, 205 irreducible k-points) and 10 s (9 bands, 539 irreducible k-points) on 4 vCPUs (AMD EPYC).", "Together these used 16 vCPU-minutes."]}}